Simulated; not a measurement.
{"material": "HfW₂ on 6H-SiC(000-1)", "family": "contacts to silicon carbide", "design": {"semiconductor": "6H-SiC", "face": "(000-1)", "contact": "HfW2"}, "name": "HfW₂ on 6H-SiC(000-1)", "semiconductor": "6H-SiC", "semiconductor_face": "(000-1)", "contact": "HfW2", "contact_structure": "relaxed from COD 1538989", "contact_space_group": "Fd-3m", "spin": "none, so any magnetic order is left out", "terminating_element": null, "segregated_element": null, "method": "Periodic cells of alternating semiconductor and contact, each with two interfaces and its own orientation of the contact, which takes the strain. The learned potential PET-MAD chose each cell's endings and arrangement. Our DFT code then relaxed all but the semiconductor's middle in r²SCAN (PAW, 480 eV). A barrier joins r²SCAN's Fermi level to the bulk's HSE06 band edges through the electrostatic potential in that middle, with spin–orbit coupling in the valence edge. It is the named face's, and the interface energy is the mean of that face's and the opposite one's. The interface energy is against the bulk semiconductor and the strained contact, whose strain energy is the learned potential's, at the chemical potentials given, which are in the middle of any range that is left free, and against the pure element for any added atoms. That with no reservoir has each cell at the potentials that favour it least, of those that the two crystals allow. A relaxation has settled once its forces are under 0.12 eV/Å and the next step promises under 0.03 eV, or once they are under 0.35 eV/Å and two steps have gained under 0.03 eV.", "check_against_measurements": {"summary": "This method failed its comparison with measurements on such contacts. Against 8 published barriers of cleanly laid or reacted contacts on bare 6H-SiC, it was 0.39 eV off (root mean square), and 0.18 eV too high on average. Seven more, on oxygen-covered 3C-SiC, were 0.71 eV too low. Over all 15, the difference between two contacts was 0.51 eV off, which is worse than the 0.41 eV of predicting none, and had the right sign in only 12 of 23 pairs that differ by 0.2 eV or more. Most compounds, and interface energies, are unchecked. The calculated gaps are 0.11 to 0.14 eV under the measured ones in Hara's thesis (Kyoto University). So these values are this method's, and aren't known to be a real contact's.", "properties": {}}, "notes": ["with one cell, the barrier is that of the arrangement found, and another search could give a different one", "on this polar face the barrier is rough, as the potential's slope in the semiconductor's middle is followed in a straight line to the face", "every interface is clean and at 0 K; the search lets the outer 3 to 4 Å of each crystal mix, which for a reactive metal can take up most or all of the contact, as that may be only 11 Å thick", "the search is short and can miss the lowest arrangement, and the barriers have no image lowering or band bending", "the k-mesh is shifted to leave out the zone's centre, so states at a band's very edge aren't sampled; a negative barrier means that the Fermi level lies in the band, and its size is rough", "VASP supplied the band edges' small steps from the k-mesh to the true extrema, and the spin–orbit shift", "the search could add or remove outer atoms, so the element that meets the contact needn't be the one that usually ends this face"], "electron_barrier_eV": 1.28, "hole_barrier_eV": 1.63, "hse06_band_gap_eV": 2.91, "interface_energy_J_per_m2": 0.59, "interface_energy_with_no_reservoir_J_per_m2": 0.91, "values_are": "means over the cells", "cells_without_a_result": 0, "barrier_standard_error_eV": 0.27, "barrier_standard_error_is": "from the 0.27 eV by which such a contact's cells usually scatter", "chemical_potentials_against_the_elements_eV": {"Si": -0.36, "C": -0.36, "Hf": -0.25, "W": -0.12}, "cells": [{"contact_face": "(111)", "contact_strains_percent": [-0.7, -0.7], "area_angstrom2": 24.6, "formula": "C24Hf7Si26W12", "electron_barrier_eV": 1.28, "hole_barrier_eV": 1.63, "interface_energy_J_per_m2": 0.59, "rough_electron_barrier_at_the_opposite_face_eV": 0.82, "k_mesh": [6, 6, 1], "largest_force_eV_per_angstrom": 0.102, "relaxation_settled": true, "thickest_mixed_layer_angstrom": 0.0, "contact_atoms": 19, "contact_atoms_over_3.6_angstrom_from_the_semiconductors": 12, "structure_from_the_learned_potential": {"lattice_angstrom": [[4.615, 2.664, 0.0], [-4.615, 2.664, 0.0], [-1.544, -0.894, 35.262]], "species": ["W", "W", "W", "Hf", "W", "Hf", "Si", "Si", "Si", "C", "C", "C", "Si", "Si", "Si", "C", "C", "C", "Si", "Si", "Si", "C", "C", "C", "Si", "Si", "Si", "C", "C", "C", "Si", "Si", "Si", "C", "C", "C", "Si", "Si", "Si", "C", "C", "C", "Si", "Si", "Si", "C", "C", "C", "Si", "Si", "Si", "C", "C", "C", "Si", "Si", "Hf", "W", "W", "W", "Hf", "W", "Hf", "W", "W", "W", "Hf", "W", "Hf"], "cartesian_positions_angstrom": [[1.534, 3.556, -14.72], [-0.754, 4.88, -14.718], [-0.758, 2.237, -14.716], [-3.074, 3.557, -13.001], [0.001, 3.559, -12.329], [-1.54, 0.891, -12.302], [-3.119, 1.829, -10.374], [-1.562, 4.383, -10.373], [0.063, 1.79, -10.374], [3.076, 3.555, -9.821], [-0.001, 3.555, -9.76], [-3.078, 3.555, -9.704], [3.077, 3.555, -7.897], [0.0, 3.555, -7.86], [-3.076, 3.555, -7.832], [1.542, 2.674, -7.258], [-1.533, 2.66, -7.258], [4.607, 2.666, -7.258], [-1.535, 2.661, -5.348], [-0.004, 0.001, -5.348], [1.542, 2.669, -5.348], [1.539, 0.888, -4.731], [-1.538, 0.889, -4.723], [0.001, 3.553, -4.727], [1.538, 0.888, -2.831], [-1.538, 0.888, -2.831], [0.0, 3.553, -2.831], [0.0, 1.776, -2.204], [1.538, 4.441, -2.204], [-1.538, 4.441, -2.204], [0.0, 1.776, -0.317], [1.538, 4.441, -0.317], [-1.538, 4.441, -0.317], [-1.538, 2.664, 0.307], [0.0, 0.0, 0.307], [1.538, 2.664, 0.307], [-1.538, 2.664, 2.2], [0.0, 0.0, 2.2], [1.538, 2.664, 2.2], [0.0, 1.776, 2.831], [1.538, 4.441, 2.831], [-1.538, 4.441, 2.831], [-0.0, 1.774, 4.718], [1.538, 4.439, 4.718], [-1.538, 4.438, 4.718], [1.538, 0.887, 5.35], [-1.54, 0.885, 5.349], [0.001, 3.549, 5.349], [0.028, 3.533, 7.236], [3.048, 3.533, 7.236], [1.538, 0.917, 7.237], [-0.0, -0.004, 7.828], [-1.538, 2.661, 7.829], [1.538, 2.661, 7.892], [-1.53, 2.664, 9.702], [-0.0, 0.004, 9.706], [1.54, 2.665, 10.16], [-3.059, 2.665, 11.71], [-0.772, 3.987, 11.714], [-0.769, 1.345, 11.717], [1.545, 2.663, 13.408], [0.007, -0.001, 13.956], [-1.531, 2.665, 14.49], [0.775, 3.994, 16.137], [0.775, 1.331, 16.138], [3.081, 2.664, 16.138], [-1.536, 2.664, 17.809], [1.541, 2.664, 18.329], [0.002, -0.0, 18.909]]}, "structure_relaxed_in_r2scan": {"lattice_angstrom": [[4.615, 2.664, 0.0], [-4.615, 2.664, 0.0], [-1.531, -0.884, 35.245]], "species": ["W", "W", "W", "Hf", "W", "Hf", "Si", "Si", "Si", "C", "C", "C", "Si", "Si", "Si", "C", "C", "C", "Si", "Si", "Si", "C", "C", "C", "Si", "Si", "Si", "C", "C", "C", "Si", "Si", "Si", "C", "C", "C", "Si", "Si", "Si", "C", "C", "C", "Si", "Si", "Si", "C", "C", "C", "Si", "Si", "Si", "C", "C", "C", "Si", "Si", "Hf", "W", "W", "W", "Hf", "W", "Hf", "W", "W", "W", "Hf", "W", "Hf"], "cartesian_positions_angstrom": [[1.525, 3.551, -14.748], [-0.766, 4.875, -14.75], [-0.766, 2.227, -14.752], [-3.079, 3.552, -13.156], [-0.001, 3.552, -12.381], [-1.536, 0.889, -12.324], [-3.126, 1.837, -10.401], [-1.565, 4.368, -10.4], [0.077, 1.79, -10.4], [3.077, 3.553, -9.825], [0.001, 3.553, -9.744], [-3.076, 3.553, -9.684], [3.077, 3.553, -7.91], [0.0, 3.553, -7.86], [-3.077, 3.552, -7.833], [1.544, 2.673, -7.248], [-1.533, 2.656, -7.248], [4.605, 2.665, -7.248], [-1.535, 2.659, -5.351], [-0.006, 0.001, -5.351], [1.542, 2.67, -5.352], [1.539, 0.888, -4.726], [-1.539, 0.888, -4.716], [-0.0, 3.553, -4.721], [1.538, 0.888, -2.831], [-1.538, 0.888, -2.831], [0.0, 3.553, -2.831], [0.0, 1.776, -2.204], [1.538, 4.441, -2.204], [-1.538, 4.441, -2.204], [0.0, 1.776, -0.317], [1.538, 4.441, -0.317], [-1.538, 4.441, -0.317], [-1.538, 2.664, 0.307], [0.0, 0.0, 0.307], [1.538, 2.664, 0.307], [-1.538, 2.664, 2.2], [0.0, 0.0, 2.2], [1.538, 2.664, 2.2], [0.0, 1.776, 2.831], [1.538, 4.441, 2.831], [-1.538, 4.441, 2.831], [0.0, 1.776, 4.722], [1.538, 4.44, 4.722], [-1.538, 4.441, 4.722], [1.539, 0.888, 5.345], [-1.539, 0.888, 5.347], [0.0, 3.552, 5.346], [0.027, 3.537, 7.24], [3.051, 3.539, 7.241], [1.538, 0.92, 7.239], [0.001, -0.0, 7.83], [-1.538, 2.666, 7.83], [1.539, 2.666, 7.896], [-1.556, 2.665, 9.689], [0.013, -0.0, 9.69], [1.53, 2.664, 10.198], [-3.069, 2.663, 11.707], [-0.777, 3.991, 11.689], [-0.771, 1.342, 11.688], [1.535, 2.666, 13.342], [-0.001, 0.001, 13.897], [-1.534, 2.666, 14.426], [0.771, 3.997, 16.099], [0.771, 1.334, 16.1], [3.077, 2.666, 16.098], [-1.535, 2.667, 17.75], [1.542, 2.667, 18.289], [0.005, 0.002, 18.86]]}}], "notes_on_the_results": {"notes": ["the search could add or remove atoms at the chemical potentials given, as if from a reservoir, and the interface energy includes what that gained; had the two crystals been their only source, with pure elements left over, the same cells would give 0.91 J/m², or less if those elements reacted in turn"]}, "run_times": ["structure search with the learned potential PET-MAD (69 atoms): 571 s on 16 vCPUs (AMD EPYC).", "r²SCAN relaxation in our DFT code (69 atoms): 97 s on 16 vCPUs (AMD EPYC).", "r²SCAN single point in our DFT code (69 atoms): 271 s on 16 vCPUs (Intel Xeon)."]}